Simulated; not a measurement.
{"formula": "Cs3MnBr5", "space_group": "I4/mcm", "property": "magnetocrystalline anisotropy and orbital moments", "method": {"name": "r²SCAN with spin–orbit coupling, in the projected form, by second variation", "program": "dft", "known_error": "On insulators with first-row d³ or high-spin d⁵ ions in our tests, it missed the measured anisotropy by up to 0.35 meV per magnetic atom. On eight of those in the DFT code, second variation missed by up to 0.13 meV, which was half of that crystal's measured value, and gave the wrong sign for one with a tiny anisotropy. r²SCAN has no unique form for spins that can tilt. On 60 random magnets with small cells, in the DFT code but with older PAW data and coarser k-meshes, the spin–orbit part in its multicollinear form, which we trust less, differed from the projected form's by a median of 21%, and had the other sign for 6. In the projected form, second variation came within 10% of self-consistent runs for 56 of the 58 of those that had both."}, "notes": ["These values belong to the calculated collinear order, which may well not be the real one, and another order would have others.", "The anisotropy is for 0 K, and includes the dipolar energy. We haven't tested the orbital moments against measurements.", "An element's sites are numbered as they come in the structure.", "The remaining notes are on the crystal's structure and ground state.", "In our tests on five chlorides and bromides, the gap in r²SCAN with a U was up to 1.5 eV too narrow.", "r²SCAN+U+rVV10 can choose the wrong magnetic order, or give one to a crystal that really has none."], "caution": "Some of these results are doubtful; see the notes after them.", "structure": {"cell": {"a": 9.447, "c": 15.492}, "sites": [["Cs", "4a", 0, 0, 0.25], ["Cs", "8h", 0.1553, 0.6553, 0], ["Mn", "4b", 0, 0.5, 0.25], ["Br", "4c", 0, 0, 0], ["Br", "16l", 0.15, 0.65, 0.3462]], "relaxed_in": "r²SCAN+U+rVV10 (U = 1.7 eV on Mn)", "starting_structure": "a calculated one from the Materials Project"}, "values": {"anisotropy_constant_MJ_per_m3": -0.019, "anisotropy_energy_meV_per_magnetic_atom": -0.041, "easy_plane_at_right_angles_to": "c", "direction_is_clear_of_the_known_error": false, "spin_magnetisation_T": 0.17, "orbital_moments_μB": {"spins along c": {"Mn": 0.013, "Br2": 0.002}, "spins along a": {"Mn": 0.014, "Br2": 0.002}}}, "ground_state": {"method": "r²SCAN+U+rVV10", "program": "dft", "energy_above_hull_meV_per_atom": 13, "magnetic_order": "ferromagnetic", "kind_of_order_is_decided_in_this_method": false}, "notes_on_the_results": {"notes": ["Spin–orbit coupling is added to the collinear state by second variation. In r²SCAN the spin moments within atomic spheres are Mn 4.34, Br2 0.04 μB. This calculation leaves out the U, so its moments and gap differ from the ground state's. Without spin–orbit coupling, and on a rough k-mesh, the gap is about 3.8 eV.", "The spins come out lying in the plane at right angles to c. Along c they cost 0.041 meV per magnetic atom more, so K = −0.0192 MJ/m³. K is less than semilocal functionals usually miss by in an insulator, so which direction is easier isn't settled.", "In meV per magnetic atom, the energy along a less that along c is made of −0.0367 from spin–orbit coupling in second variation and −0.0047 from the dipolar fields between the atoms (without a sample's shape). Half the change in each element's spin–orbit energy is Cs +0.0053, Mn −0.0122, Br −0.0291. That splits what two elements cause together equally between them, and would add up to the first part if second order were exact.", "Orbital moments are means over a site's atoms, projected on orthogonalised (Löwdin) atomic orbitals, in second variation, and positive where parallel to the atom's spin.", "The anisotropy field 2|K|/M would be 0.286 T, but no field, magnetic hardness or energy product is given as a value, since K's sign isn't settled.", "The dipolar part is summed over the spin density of the run without spin–orbit coupling. It leaves out each atom's field on itself, taking an atom to be all the points that lie nearest to it. With touching spheres as the atoms, it would be −0.0057 meV per magnetic atom, in place of −0.0047.", "In its projected form, r²SCAN sees the spin density only along the direction that is being tested, so a tilt of the spins away from that direction has no exchange field.", "The finest k-mesh has 128 points, with a smearing of 0.05 eV. The directions are compared by their free energies at that smearing. The PAW data and the cutoff, of 528 eV, are the defaults of the DFT code.", "The remaining notes are on the crystal's structure and ground state.", "The magnetic order is undecided, since the lowest states are too close to rank with confidence.", "The gap depends on the order: in r²SCAN+U+rVV10 and on the same k-points, another state, with opposed spins and no net moment, has a gap that is 0.19 eV wider."]}, "run_times": {"this_property": ["r²SCAN single point (18 atoms, 16 k-points, spin-polarised): 12 s on 8 vCPUs (Intel Xeon).", "NumPy and SciPy, dipolar sum over the spin density: 20 s on 8 vCPUs (Intel Xeon).", "r²SCAN single point with force-theorem magnetic anisotropy, continued from the converged state, 2 runs (18 atoms, 16 k-points, spin-polarised): 43 s and 90 s (128-point k-mesh for the non-self-consistent bands) on 8 vCPUs (Intel Xeon).", "Together these used 22 vCPU-minutes."]}}